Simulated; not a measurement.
{"film": "amorphous In–Ga–Zn oxide (In:Ga:Zn = 1:4:1)", "defect": "an oxygen vacancy", "method": "Plane-wave PAW DFT in VASP 6.6.1, with the potentials In_d, Ga_d_GW, Zn, O and H, at 450 eV, in a periodic amorphous cell of about 72 metal atoms, made self-consistent at the one k-point (¼, ¼, ¼). Each run begins with a rough one in PBEsol, which in a charged cell gives a BRMIX warning, as it starts from neutral atoms. Every run is a single point at a structure that r²SCAN relaxed in our DFT code, in a cell that a learned potential had quenched. A defect's structure is a minimum from a search about one site. It needn't be the lowest there, nor its charge the stable one. The cell has one defect for about 100 O, and a uniform background cancels any charge. Its O are matched to the perfect film's by the least movement, which also names any vacant site, and a distance from the defect is from the nearest of that site and its H. r²SCAN and LAK are meta-GGAs, and HSE06 is a screened hybrid. A hyperfine coupling, as ESR or ENDOR sees it, is between the cell's one unpaired electron and a nucleus, with the atoms at rest, scalar relativity and no spin–orbit coupling. It has an isotropic (Fermi contact) part and a dipolar one, and its principal values include both. The core's polarisation is included for O, and left out for the metals. The nuclear g-factors are 5.586 for ¹H, −0.758 for ¹⁷O, 1.231 for ¹¹⁵In, 1.344 for ⁶⁹Ga and 0.350 for ⁶⁷Zn, from PySCF's table. An atom's spin is that within its own sphere, so the atoms' spins add up to less than one, and H's small sphere holds only about 37% of a neutral H atom's. The spread is the share of the atoms over which the spin lies, by the participation ratio of their spins' sizes. The pattern's standard deviation is that in field of all the ESR lines together, resolved splittings included, from the couplings of all the cell's In, Ga and H, taken as those isotopes, over all directions, at a g of 2 and in a much greater field. It isn't one line's width, and where one nucleus gives most of it, ESR may see separate lines. In, Ga and Zn count as bonded to O within 2.65, 2.35 and 2.5 Å, and to H within 2.45, 2.2 and 2.25, and H to O within 1.3.", "film's_making": "The film is modelled by 8 cubic, periodic and stoichiometric cells of 174 atoms, with no surface and no hydrogen of their own. A learned potential cooled each from a melt, at 10 K/ps from 1,900 to 700 K, at no pressure. r²SCAN relaxed the cells to zero pressure, though a cube keeps a shear stress of about 1 GPa, and aged them: it put a vacancy (neutral, and +2) or a proton at each O, or a hydride beside each metal atom, relaxed, undid that and relaxed again, and kept any form that was over 0.04 eV lower with no O–O or metal–metal bond. A wider search can still find lower ones. A sputtered or ALD film isn't made so, and its structure may differ.", "known_errors": "Such a form is almost never the stable one, and many sites have none. Of about 2,100, 99% lay over the mean of the two neighbouring charges in HSE06, and a neutral H atom by 1.7 to 3.2 eV. In eight small radicals in r²SCAN, each element's largest principal values were on average within 3% of those of PySCF with all electrons. In another, whose spin lies in a p orbital of O, r²SCAN's isotropic part there was 50% too large, and HSE06's 4%. At a Zn with spin in its d shell, the core's term that is left out can exceed the isotropic coupling. In six defects' cells in r²SCAN, four k-points moved the largest isotropic coupling by at most 3%, though in three the gap closed, so a larger cell, which wasn't tried, might not hold the electron so. LAK's and HSE06's values are at r²SCAN's structure, and would differ at their own. No second code has repeated a film.", "lab_check": "Against the largest principal values at ten nuclei, of interstitial Zn in ZnSe, H in CaF₂, muonium in MgO and the radicals ZnH, GaO and InO, HSE06's median miss was 5%, with eight within 30%, which passes our bars of 15% and three quarters. r²SCAN's was 5%, and LAK's 6%. But the only Ga and In among them, in GaO and InO, were 46 and 68% too small in HSE06, 30 and 44% in r²SCAN, and 10 and 12% in LAK. We found no measured coupling of a vacancy, or in a film.", "series": "Hyperfine couplings: oxygen vacancies in amorphous In–Ga–Zn oxide (In:Ga:Zn = 1:4:1)", "cell": {"name": "cell 8, site 91", "atoms_with_no_defect": "In12 Ga48 Zn12 O102", "side_Å": 12.8, "film's_density_g/cm³": 5.53}, "charge": "+1", "metals_about_the_vacant_site_in_the_perfect_film": "InGaZn", "atoms_within_4_Å_of_the_defect_or_described_below,_by_their_numbers_in_this_cell,_xyz_in_Å": "the vacant site: 0.00 0.00 0.00; In 0: 1.48 0.91 1.07; Ga 19: -1.26 1.26 -1.19; Zn 63: 0.01 -1.59 -1.49; O 87: -0.39 0.09 -2.41; O 74: 1.57 -2.43 -0.49; O 101: -2.85 0.37 -0.91; O 145: 0.58 0.44 2.95; O 158: -1.66 -2.47 -0.86; O 150: -1.45 2.73 -0.10; O 159: 2.18 1.38 -1.93; O 147: 1.51 2.86 0.15; O 134: -1.80 -1.45 2.38; O 129: -2.53 0.88 1.98; O 140: 3.05 -0.43 1.28; Ga 57: -1.22 0.17 3.10; O 157: -0.34 2.70 -2.39; Ga 55: 0.67 1.42 -3.33; Ga 56: -3.20 -1.42 -1.25; Ga 15: 3.32 -1.73 0.03; Ga 21: -2.83 2.54 1.21; Ga 40: 1.49 -0.19 4.48; In 6: 0.77 -4.04 0.66", "electrons": "one more than O²⁻, OH⁻, H⁻ and H₂ need", "spin's_spread": {"r²SCAN": 0.035, "LAK": 0.035, "HSE06": 0.03}, "atom_with_the_most_spin_in_its_sphere": {"r²SCAN": "In 0", "LAK": "In 0", "HSE06": "In 0"}, "nuclei,_which_are_any_H_and_the_atoms_with_the_most_spin_or_contact_density": [{"nucleus": "¹¹⁵In of atom 0", "neighbours": "O at 2.08, 2.14, 2.16 and 2.39 Å; nearest metal Zn at 3.24 Å", "from_the_defect_Å": 2.04, "in_the_perfect_film": "O at 2.08, 2.08, 2.14, 2.23, 2.38 and 2.39 Å; nearest metal Zn at 3.24 Å", "moved_from_there_Å": 0.24, "spin_in_s,_p_and_d": {"r²SCAN": "0.136 0.072 0.006", "LAK": "0.141 0.076 0.003", "HSE06": "0.156 0.072 0.009"}, "isotropic_coupling_MHz": {"r²SCAN": 4262, "LAK": 4187, "HSE06": 4469}, "principal_values_MHz": {"r²SCAN": [4181, 4186, 4418], "LAK": [4102, 4106, 4353], "HSE06": [4384, 4388, 4636]}}, {"nucleus": "¹⁷O of atom 147", "neighbours_(and_how_many_O_each_metal_has)": "Ga at 1.88 Å (4 O), Ga at 2.05 Å (5 O), In at 2.16 Å (4 O), Ga at 2.33 Å (6 O)", "from_the_defect_Å": 3.24, "in_the_perfect_film": "Ga at 1.85 Å (4 O), Ga at 2.09 Å (5 O), In at 2.14 Å (6 O), Ga at 2.24 Å (6 O)", "moved_from_there_Å": 0.13, "spin_in_s,_p_and_d": {"r²SCAN": "0.008 0.061 0.000", "LAK": "0.008 0.063 0.000", "HSE06": "0.009 0.061 0.000"}, "isotropic_coupling_MHz": {"r²SCAN": -73, "LAK": -73, "HSE06": -76}, "principal_values_MHz": {"r²SCAN": [-61, -61, -97], "LAK": [-62, -62, -97], "HSE06": [-64, -64, -100]}}, {"nucleus": "¹⁷O of atom 140", "neighbours_(and_how_many_O_each_metal_has)": "Ga at 1.83 Å (4 O), Zn at 1.97 Å (6 O), In at 2.08 Å (4 O)", "from_the_defect_Å": 3.33, "in_the_perfect_film": "Ga at 1.83 Å (4 O), Zn at 1.94 Å (5 O), In at 2.08 Å (6 O)", "moved_from_there_Å": 0.14, "spin_in_s,_p_and_d": {"r²SCAN": "0.005 0.045 0.000", "LAK": "0.005 0.047 0.000", "HSE06": "0.005 0.045 0.000"}, "isotropic_coupling_MHz": {"r²SCAN": -44.9, "LAK": -45.0, "HSE06": -46.0}, "principal_values_MHz": {"r²SCAN": [-35.7, -36.0, -62.9], "LAK": [-36.3, -36.5, -62.2], "HSE06": [-36.5, -36.9, -64.6]}}, {"nucleus": "⁶⁹Ga of atom 19", "neighbours": "O at 1.84, 1.84, 1.89 and 2.08 Å; nearest metal Ga at 2.89 Å", "from_the_defect_Å": 2.14, "in_the_perfect_film": "O at 1.82, 1.85, 1.87 and 1.94 Å; nearest metal Zn at 2.77 Å", "moved_from_there_Å": 0.38, "spin_in_s,_p_and_d": {"r²SCAN": "0.009 0.013 0.007", "LAK": "0.007 0.011 0.007", "HSE06": "0.008 0.013 0.007"}, "isotropic_coupling_MHz": {"r²SCAN": 165, "LAK": 141, "HSE06": 138}, "principal_values_MHz": {"r²SCAN": [152, 154, 188], "LAK": [128, 129, 166], "HSE06": [126, 127, 161]}}, {"nucleus": "⁶⁹Ga of atom 40", "neighbours": "O at 1.80, 1.80, 1.89 and 1.89 Å; nearest metal Ga at 3.06 Å", "from_the_defect_Å": 4.73, "in_the_perfect_film": "O at 1.80, 1.81, 1.89 and 1.90 Å; nearest metal Ga at 3.04 Å", "moved_from_there_Å": 0.06, "spin_in_s,_p_and_d": {"r²SCAN": "0.003 0.003 0.001", "LAK": "0.003 0.003 0.001", "HSE06": "0.003 0.003 0.001"}, "isotropic_coupling_MHz": {"r²SCAN": 59.8, "LAK": 53.6, "HSE06": 52.8}, "principal_values_MHz": {"r²SCAN": [57.3, 57.7, 64.3], "LAK": [50.9, 51.3, 58.6], "HSE06": [50.4, 50.6, 57.3]}}, {"nucleus": "¹¹⁵In of atom 6", "neighbours": "O at 2.06, 2.07, 2.10 and 2.13 Å; nearest metal Ga at 3.27 Å", "from_the_defect_Å": 4.16, "in_the_perfect_film": "O at 2.05, 2.07, 2.10 and 2.11 Å; nearest metal Ga at 3.27 Å", "moved_from_there_Å": 0.03, "spin_in_s,_p_and_d": {"r²SCAN": "0.001 0.000 0.000", "LAK": "0.001 0.000 0.000", "HSE06": "0.001 0.000 0.000"}, "isotropic_coupling_MHz": {"r²SCAN": 37.3, "LAK": 26.5, "HSE06": 26.4}, "principal_values_MHz": {"r²SCAN": [36.9, 37.0, 37.9], "LAK": [26.2, 26.3, 27.1], "HSE06": [26.0, 26.1, 27.1]}}], "ESR_pattern's_standard_deviation_mT": {"whole": {"r²SCAN": 437.5, "LAK": 429.9, "HSE06": 458.8}, "without_the_nucleus_that_adds_most": {"r²SCAN": 8.9, "LAK": 7.2, "HSE06": 7.0}}, "run_times": ["r²SCAN single point with spin, and hyperfine couplings, in VASP (173 atoms): 1,355 s on 16 vCPUs (Intel Xeon).", "LAK single point with spin, and hyperfine couplings, in VASP (173 atoms): 2,746 s on 16 vCPUs (AMD EPYC).", "HSE06 single point with spin, and hyperfine couplings, in VASP (173 atoms): 7,327 s on 32 vCPUs (AMD EPYC)."]}